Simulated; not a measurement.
{"formula": "Ba2Zr2O5", "space_group": "Imma", "property": "band gap", "method": {"name": "HSE06, without phonons or spin–orbit coupling", "program": "dft", "known_error": "In our tests HSE06 closed several narrow gaps, of up to 0.3 eV, and an optical one of 0.75 eV. A zero can also be false where the real crystal has a lower symmetry."}, "notes": ["The calculation keeps the crystal's symmetry, so it could miss a gap that needs orbitals or charges to order, or atoms to pair."], "caution": "The crystal's structure or ground state is in some doubt; see the notes after the results.", "values": {"band_gap_eV": 0.0}, "structure": {"cell": {"a": 5.988, "b": 16.837, "c": 5.939}, "sites": [["Ba", "8h", 0, 0.1221, 0.5003], ["Zr", "4a", 0, 0, 0], ["Zr", "4e", 0, 0.25, 0.0104], ["O", "4c", 0.25, 0.25, 0.25], ["O", "8g", 0.25, 0, 0.25], ["O", "8h", 0, 0.126, 0.9953]], "relaxed_in": "r²SCAN", "starting_structure": "a calculated one from the Open Quantum Materials Database"}, "ground_state": {"method": "r²SCAN", "program": "dft", "energy_above_hull_meV_per_atom": 102, "band_gap_eV": 0.0, "magnetic_order": "none"}, "notes_on_the_results": {"notes": ["The bands touch, cross or nearly do, so any gap is under 0.05 eV.", "The band edges aren't followed once the gap has closed, so how far the bands overlap or have crossed is unknown.", "The remaining notes are on the crystal's structure and ground state.", "The ground state's bands, in r²SCAN, touch or overlap only slightly, and that functional can close a real gap."]}, "run_times": {"this_property": ["HSE06 single point with band energies, 3 runs (18 atoms, 64 k-points): from 28 s (bands at 10 k-points) to 42 s (bands at 11 k-points) on 16 vCPUs (AMD EPYC), summing to 1.8 min."]}}